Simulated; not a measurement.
{"formula": "AgIn3Sn2Se8", "space_group": "R3m", "property": "Bader charges", "method": {"name": "r²SCAN+rVV10, with Bader's analysis of the density", "program": "our DFT code", "known_error": "In our tests on over 100 crystals, our DFT code's and VASP's mean charges of an element differed by 0.01 e in the median, and by about 0.3 e at most, in perchlorates, where our DFT code's match a calculation with all the electrons."}, "notes": ["Sites are numbered by element in the order of the structure's list, and are given only where an element's atoms differ by 0.05 e or more.", "A Bader charge is not an oxidation state: in a salt it's usually smaller, and in an alloy it also counts how the atoms share the space.", "Our own script averages the atoms' charges, and gives any maximum of the density on a bond between two like atoms of a non-metal or metalloid to those atoms.", "Electrons between the atoms, as in an electride, count as an atom's unless the density has a maximum there.", "The values leave out spin–orbit coupling."], "values": {"mean_charges_e": {"Ag": 0.35, "In": 1.24, "Sn": 1.12, "Se": -0.79}, "charges_of_unlike_sites_e": {"Sn1": 1.24, "Sn2": 0.99}, "mean_basin_volumes_Å3": {"Ag": 24.5, "In": 17.4, "Sn": 22.6, "Se": 32.0}}, "structure": {"cell": {"a": 8.242, "c": 19.269}, "sites": [["Ag", "3a", 0, 0, 0], ["In", "9b", 0.1609, 0.8391, 0.2132], ["Sn", "3a", 0, 0, 0.3726], ["Sn", "3a", 0, 0, 0.7639], ["Se", "3a", 0, 0, 0.1359], ["Se", "3a", 0, 0, 0.6221], ["Se", "9b", 0.149, 0.851, 0.4639], ["Se", "9b", 0.1756, 0.8244, 0.9586]], "relaxed_in": "r²SCAN+rVV10", "starting_structure": "a calculated one from the Alexandria database"}, "ground_state": {"method": "r²SCAN+rVV10", "program": "our DFT code", "energy_above_hull_meV_per_atom": 52, "magnetic_order": "none"}, "run_times": {"this_property": ["Our DFT code, r²SCAN+rVV10 single point with Bader charges (14 atoms, 7×7×7 k-mesh): 32 s on 16 vCPUs (AMD EPYC)."]}}